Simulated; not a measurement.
{"formula": "Sr4MgGa3", "space_group": "Pmm2", "property": "Bader charges", "method": {"name": "r²SCAN, with Bader's analysis of the density", "program": "our DFT code", "known_error": "In our tests on over 100 crystals, our DFT code's and VASP's mean charges of an element differed by 0.01 e in the median, and by about 0.3 e at most, in perchlorates, where our DFT code's match a calculation with all the electrons."}, "notes": ["Sites are numbered by element in the order of the structure's list, and are given only where an element's atoms differ by 0.05 e or more.", "A Bader charge is not an oxidation state: in a salt it's usually smaller, and in an alloy it also counts how the atoms share the space.", "Our own script averages the atoms' charges, and gives any maximum of the density on a bond between two like atoms of a non-metal or metalloid to those atoms.", "Electrons between the atoms, as in an electride, count as an atom's unless the density has a maximum there."], "caution": "The crystal's structure or ground state is in some doubt; see the notes after the results.", "values": {"mean_charges_e": {"Sr": 1.26, "Mg": -0.18, "Ga": -1.61}, "charges_of_unlike_sites_e": {"Sr1": 1.28, "Sr2": 1.28, "Sr3": 1.3, "Sr4": 1.17, "Ga1": -1.28, "Ga2": -2.29, "Ga3": -1.27}, "mean_basin_volumes_Å3": {"Sr": 24.8, "Mg": 35.1, "Ga": 44.0}}, "structure": {"cell": {"a": 4.471, "b": 4.847, "c": 12.282}, "sites": [["Sr", "1a", 0, 0, 0], ["Sr", "1b", 0, 0.5, 0.4716], ["Sr", "1c", 0.5, 0, 0.2675], ["Sr", "1d", 0.5, 0.5, 0.7808], ["Mg", "1a", 0, 0, 0.6812], ["Ga", "1b", 0, 0.5, 0.1869], ["Ga", "1c", 0.5, 0, 0.5477], ["Ga", "1d", 0.5, 0.5, 0.0787]], "relaxed_in": "r²SCAN", "starting_structure": "a calculated one from the Alexandria database"}, "ground_state": {"method": "r²SCAN", "program": "our DFT code", "energy_above_hull_meV_per_atom": 71, "magnetic_order": "none"}, "notes_on_the_results": {"notes": ["The remaining notes are on the crystal's structure and ground state.", "No moments are counted, by the atomic spheres and the net moment, but the run that gives the ground state's energy is spin-polarised, which the real crystal may not be. Its spin density's absolute value adds up to 0.10 μB per atom. Other results here may be for a state without spin."]}, "run_times": {"this_property": ["Our DFT code, r²SCAN single point with Bader charges (8 atoms, 336 k-points, spin-polarised): 1.8 min on 16 vCPUs (AMD EPYC)."]}}